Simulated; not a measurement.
{"formula": "Ba2OBr2", "space_group": "Ibam", "property": "orbital make-up of the electronic states", "method": {"name": "r²SCAN+rVV10, with Löwdin's projections of the states", "program": "our DFT code", "known_error": "In our tests on 61 crystals, our DFT code and VASP agreed within 0.05 eV on a centre and 1 point on a share nine times in ten, but another choice of orbitals often changes a share by 10 to 60% of itself, and typically moves a centre by 0.1 eV, or by 0.3 for an early metal's d and 0.7 for a metal's p."}, "notes": ["Our DFT code projects the states on free atoms' orbitals, made orthogonal by Löwdin's method, and our own script averages over energy, so counts and shares are approximate.", "A shell's centre is the mean energy of the middle 80% of its filled states, over all its element's atoms, and its marks are the means around their 10% and 90% points. Its count includes its share of the bonds, so a formally empty shell has one too.", "What a shell has below the lowest energy that is counted, as in the 2s bands of N, O and F, is left out, so its count can be short.", "Energies are from the valence-band top, and states are counted down to −12 eV, or −17 for Ba 5p. A shell may have gaps between its marks, so its centre is a mean and needn't be a level. Weight in a distant band can pull a mark far out, and the centre too.", "The shares of the highest filled and the lowest empty state are means over any states that are degenerate with them. Those within 0.3 eV can differ, since a flatter band nearby can outweigh that state.", "The rest of the states lies in shells that aren't named, such as most elements' outer s, or in no orbital, as between the atoms. Most metals' empty p shells aren't projected on, so their neighbours' counts and shares take in part of that weight.", "The empty d shell of Ba is projected on for the shares, and not for the counts.", "The d shell of Ba is wide enough to take in part of the neighbours' states, so its weight in the filled states can be too high.", "These states are calculated without spin–orbit coupling, which would split Ba 5p and Br 4p.", "The remaining notes are on the crystal's structure and ground state.", "The gap in r²SCAN+rVV10 is typically 20 to 30% too narrow, by our tests."], "structure": {"cell": {"a": 7.181, "b": 13.111, "c": 6.575}, "sites": [["Ba", "8j", 0.187, 0.099, 0], ["O", "4a", 0, 0, 0.25], ["Br", "8j", 0.1551, 0.3527, 0]], "relaxed_in": "r²SCAN+rVV10", "starting_structure": "a calculated one from the Materials Project"}, "values": {"filled_shells": {"Ba 5p": {"electrons_per_atom": 6.0, "centre_eV": -10.91, "lower_mark_eV": -11.4, "upper_mark_eV": -10.1}, "O 2p": {"electrons_per_atom": 5.5, "centre_eV": -0.32, "lower_mark_eV": -2.1, "upper_mark_eV": -0.1}, "Br 4p": {"electrons_per_atom": 5.8, "centre_eV": -2.03, "lower_mark_eV": -2.6, "upper_mark_eV": -1.4}}, "shares_within_0.3_eV_of_the_valence_band_top_percent": {"O 2p": 73, "Br 4p": 13, "Ba 5d": 8, "the rest": 6}, "shares_within_0.3_eV_of_the_conduction_band_bottom_percent": {"Ba 5d": 94, "Br 4p": 1, "the rest": 5}, "shares_of_the_highest_filled_state_percent": {"O 2p": 69, "Br 4p": 21, "Ba 5d": 4, "the rest": 6}, "shares_of_the_lowest_empty_state_percent": {"Ba 5d": 95, "the rest": 5}}, "ground_state": {"method": "r²SCAN+rVV10", "program": "our DFT code", "energy_above_hull_meV_per_atom": 0, "magnetic_order": "none"}, "notes_on_the_results": {"notes": ["The highest energy at which Ba 5p holds most of the states is −10.00 eV, and the next band begins 7.25 eV above that."]}, "run_times": {"this_property": ["Our DFT code, r²SCAN+rVV10 single point with density of states, 2 runs (10 atoms, 5×5×5 k-mesh, 10×10×10 k-mesh for the density of states): 23 to 24 s each on 16 vCPUs (AMD EPYC).", "Of these, the runs added for the analysis of the shells (methods run: r²SCAN+rVV10) used 6.1 vCPU-minutes.", "Of these, the runs added for the analysis of the band edges (methods run: r²SCAN+rVV10) used 6.4 vCPU-minutes.", "A calculation may also rest on runs that weren't added for it."]}}